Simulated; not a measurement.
{"formula": "Gd4RhIn", "space_group": "F-43m", "property": "orbital make-up of the electronic states", "method": {"name": "r²SCAN, with Löwdin's projections of the states", "program": "our DFT code", "known_error": "In our tests on 61 crystals, our DFT code and VASP agreed within 0.05 eV on a centre and 1 point on a share nine times in ten, but another choice of orbitals often changes a share by 10 to 60% of itself, and typically moves a centre by 0.1 eV, or by 0.3 for an early metal's d and 0.7 for a metal's p."}, "notes": ["Our DFT code projects the states on free atoms' orbitals, made orthogonal by Löwdin's method, and our own script averages over energy, so counts and shares are approximate.", "A shell's centre is the mean energy of the middle 80% of its filled states, over all its element's atoms, and its marks are the means around their 10% and 90% points. Its count includes its share of the bonds, so a formally empty shell has one too.", "r²SCAN puts Gd's filled 4f states about 3 eV too high, and its empty ones too low.", "Energies are from the Fermi level, and states are counted down to −12 eV, or −17 for Gd 5d, In 5s and In 5p. A shell may have gaps between its marks, so its centre is a mean and needn't be a level. Weight in a distant band can pull a mark far out, and the centre too.", "Densities of states are of both spins, and are converged to about 5%, except beside narrow peaks and in dips. Those at the Fermi level are averaged over about 0.1 eV, so beside a steep edge they take in its tail.", "The rest of the states lies in shells that aren't named, such as most elements' outer s, or in no orbital, as between the atoms. Most metals' empty p shells aren't projected on, so their neighbours' counts and shares take in part of that weight.", "The d shell of Gd is wide enough to take in part of the neighbours' states, so its weight in the filled states and at the Fermi level can be too high.", "These states are calculated without spin–orbit coupling, which would split Gd 4f and In 5p.", "The remaining notes are on the crystal's structure and ground state.", "r²SCAN can choose the wrong magnetic order in a metal."], "caution": "The crystal's structure or ground state is in some doubt; see the notes after the results.", "values": {"filled_shells": {"Gd 5d": {"electrons_per_atom": 2.1, "centre_eV": -1.56, "lower_mark_eV": -3.5, "upper_mark_eV": -0.3}, "Gd 4f": {"electrons_per_atom": 7.0, "centre_eV": -5.41, "lower_mark_eV": -5.7, "upper_mark_eV": -5.1}, "Rh 4d": {"electrons_per_atom": 8.4, "centre_eV": -2.64, "lower_mark_eV": -3.2, "upper_mark_eV": -1.9}, "In 5s": {"electrons_per_atom": 1.1, "centre_eV": -5.6, "lower_mark_eV": -7.6, "upper_mark_eV": -2.9}, "In 5p": {"electrons_per_atom": 2.3, "centre_eV": -1.99, "lower_mark_eV": -5.2, "upper_mark_eV": -0.4}}, "states_at_the_fermi_level_per_eV_per_atom": 0.74, "mean_states_per_eV_per_atom_in_ranges_from_the_fermi_level": {"−1.5 to 0 eV": 0.74, "−0.3 to 0 eV": 0.78, "0 to 0.3 eV": 0.63, "0 to 1.5 eV": 1.39}, "shares_at_the_fermi_level_percent": {"Gd 5d": 66, "In 5p": 12, "Rh 4d": 4, "Gd 4f": 3, "In 5s": 1, "the rest": 13}, "states_at_the_fermi_level_per_eV_per_atom_of_its_element": {"Gd 5d": 0.74, "Gd 4f": 0.035, "Rh 4d": 0.2, "In 5s": 0.023, "In 5p": 0.54}}, "structure": {"cell": {"a": 13.763}, "sites": [["Gd", "16e", 0.0989, 0.0989, 0.0989], ["Gd", "24f", 0.3117, 0, 0], ["Gd", "24g", 0.5589, 0.25, 0.25], ["Rh", "16e", 0.8918, 0.8918, 0.8918], ["In", "16e", 0.3319, 0.3319, 0.3319]], "relaxed_in": "r²SCAN", "starting_structure": "a calculated one from the Open Quantum Materials Database"}, "ground_state": {"method": "r²SCAN", "program": "our DFT code", "energy_above_hull_meV_per_atom": 0, "magnetic_order": "ferrimagnetic"}, "notes_on_the_results": {"notes": ["Within 1.5 eV of the Fermi level the density of states, per eV and atom and averaged over about 0.1 eV, is highest (6.70) at the upper end of that range. Within 1.5 eV of the Fermi level it is lowest (0.49) at −1.35 eV.", "The remaining notes are on the crystal's structure and ground state.", "In its magnetic order, a distortion shifts atoms by up to 0.03 Å, which is averaged out in the structure that is given."]}, "run_times": {"this_property": ["Our DFT code, r²SCAN single point with density of states (24 atoms, 5×5×5 k-mesh, 9×9×9 k-mesh for the density of states, spin-polarised): 16 min on 16 vCPUs (AMD EPYC)."]}}